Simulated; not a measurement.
{"material": "amorphous In₅₁Ga₃₂Al₁₇ oxide", "nominal_atomic_percent": {"Al": 6.8, "Ga": 12.8, "In": 20.4, "O": 60.0}, "how_its_cells_were_made": "The learned potential PET-MAD-S 1.6 cooled 6 melts of about 100 atoms (starting temperature 3200 to 3600 K) at 71 to 79 K/ps, with its pressure corrected to DFT's, to 45% of their starting temperature, and then to 300 K in a few ps. VASP, in r²SCAN+rVV10 without spin, then relaxed each glass's atoms and volume at 0 K. Springs kept the hot anions from pairing. So fast a quench leaves more disorder than a real glass has, and the composition may really crystallise or unmix.", "cells": 5, "density": {"method": "The volume that VASP's r²SCAN+rVV10 gave after the learned potential's quench.", "known_error": "It was 4% from the measured density (root mean square) in 45 oxide glasses and dense films.", "g_per_cm3": 5.81}, "thermal_conductivity": {"method": "Calculated by the harmonic theory of Allen and Feldman, in r²SCAN+rVV10 without spin, by our plane-wave PAW DFT code. That relaxed each cell's atoms again at its volume, to 0.003 eV/Å, and found its force constants by perturbation theory, at 500 eV and Γ. They were interpolated to 4×4×4 wavevectors, with the long-ranged forces of the Born charges. A mode's diffusivity sums its couplings to the others by the heat flux, and we gave that sum's delta function a Gaussian's standard deviation of 1.1 meV, which is four spacings of the lower half of the modes. The modes have Bose–Einstein statistics, and the structure is frozen at every temperature. Anharmonicity, the long free paths of sound waves, any electrons' heat and a film's interfaces are left out.", "known_error": "It usually reads low, and it failed its check on films. For about 55 bulk oxide glasses at room temperature, it gave a median 0.8 of the measured value, and 0.65 to 1.1 for eight in ten. About a quarter of those were measured as diffusivities, which we multiplied by our own heat capacities. For 19 oxide and nitride films the median was 0.8 too, but that range was 0.5 to 1.6, and it predicted the changes between one laboratory's films no better than assuming none. In–Zn and In–Ga–Zn oxides read 0.45 to 0.75, and no oxide of Hf or Zr could be checked. Other temperatures are nearly unchecked, and the cold values can be much lower still, as Si₃N₄'s was at 100 K.", "numerical_tests": "In tests on three to fourteen oxide cells each, other k-points, a higher cutoff or HSE06 moved the value at 300 K by under 2%. Twice the atoms moved Al₂O₃'s by 2%, and SiO₂'s by −1 ± 8%. VASP's force constants, with our own sum, agreed within 3% in two cells.", "at_300_k_w_per_m_k": 0.776, "its_standard_error_over_the_cells": 0.02, "by_cell_at_300_k_w_per_m_k": {"1": 0.763, "2": 0.772, "3": 0.869, "4": 0.753, "5": 0.724}, "thermal_diffusivity_at_300_k_mm2_per_s": 0.311, "by_temperature_w_per_m_k": {"100 K": 0.426, "150 K": 0.566, "200 K": 0.662, "250 K": 0.729, "300 K": 0.776, "400 K": 0.834, "500 K": 0.866, "600 K": 0.885}}, "minimum_thermal_conductivity": {"method": "Cahill and Pohl's formula, for comparison, with the speeds of sound from Voigt's averages of VASP's r²SCAN+rVV10 elastic constants. For those a learned potential proposed how the ions follow a strain.", "known_error": "For about 75 oxides and nitrides, the value at 300 K was a median 1.0 times the measured one, and 0.7 to 1.6 for eight in ten. Such cells' Young's moduli average about a fifth under the measured ones, so the speeds are probably a tenth low.", "longitudinal_and_transverse_speeds_km_per_s": [5.23, 2.67], "at_300_k_w_per_m_k": 0.97, "at_high_temperature_w_per_m_k": 1.1}, "thermodynamics": {"method": "Our harmonic sums over the same r²SCAN+rVV10 modes of our DFT code, at constant volume.", "known_error": "They weren't checked against measurements. They leave out anharmonicity, expansion, the glass transition and the configurational entropy.", "heat_capacity_j_per_g_k": {"100 K": 0.181, "150 K": 0.269, "200 K": 0.338, "250 K": 0.39, "300 K": 0.429, "400 K": 0.479, "500 K": 0.508, "600 K": 0.525}, "vibrational_entropy_at_300_k_j_per_k_and_mole_of_atoms": 20.0, "zero_point_energy_mev_per_atom": 68.8}, "vibrations": {"method": "Our sums over the same harmonic r²SCAN+rVV10 modes and Allen–Feldman diffusivities of our DFT code, with the cells pooled. A participation ratio is 1 where all atoms share a mode's energy equally.", "known_error": "They weren't checked against measurements. In four cells of various glasses, VASP's wavenumbers agreed within about 5 cm⁻¹ (root mean square). So small a cell describes the lowest band poorly, and overstates a localised mode's participation ratio.", "columns": ["per cent of the modes", "their mean diffusivity in mm²/s", "per cent of the conductivity at 300 K", "their mean participation ratio at Γ", "per cent of the infrared intensity at Γ, by the Born charges of every cell"], "by_wavenumber_per_cm": {"0 to 50": [1.8, 0.814, 6.2, 0.14, 0.3], "50 to 100": [7.6, 0.495, 16.0, 0.25, 1.3], "100 to 150": [10.4, 0.417, 17.9, 0.31, 2.1], "150 to 200": [9.4, 0.37, 14.1, 0.37, 3.9], "200 to 250": [8.3, 0.32, 10.3, 0.4, 5.5], "250 to 300": [7.6, 0.258, 7.3, 0.4, 6.1], "300 to 350": [6.8, 0.218, 5.2, 0.35, 6.8], "350 to 400": [6.0, 0.216, 4.2, 0.31, 8.0], "400 to 450": [6.1, 0.222, 4.2, 0.29, 10.2], "450 to 500": [5.7, 0.234, 3.8, 0.27, 12.3], "500 to 550": [5.9, 0.226, 3.4, 0.26, 10.6], "550 to 600": [5.6, 0.201, 2.7, 0.23, 7.3], "600 to 650": [4.9, 0.178, 1.9, 0.2, 7.0], "650 to 700": [4.7, 0.159, 1.4, 0.16, 6.7], "700 to 750": [4.0, 0.122, 0.8, 0.12, 4.4], "750 to 800": [2.5, 0.097, 0.4, 0.09, 3.1], "800 to 850": [1.8, 0.075, 0.2, 0.06, 2.7], "850 to 900": [0.7, 0.044, 0.0, 0.04, 1.5], "900 to 950": [0.1, 0.024, 0.0, 0.03, 0.4]}}, "dielectric_response": {"method": "Perturbation theory in r²SCAN+rVV10 by our DFT code, on a shifted 2×2×2 mesh, with the ions' part from the harmonic modes at Γ. One soft mode can dominate that part in a cell, so these are medians over every cell.", "known_error": "These weren't themselves checked against measurements. In 356 oxide cells both constants were a median 2% above those of a method in VASP, whose static constant erred by about 25% against measured oxides. That one was 1.6 to 1.8 times too high for five of nine films with much La or Zr, and only 0.4 to 0.6 of the four highest measured constants, those of Nb₂O₅, SrTa₂O₆, LaLuO₃ and a bismuth borate.", "electronic_dielectric_constant": 3.87, "static_dielectric_constant": 14.2, "mean_born_charges_e": {"Al": 2.82, "Ga": 2.94, "In": 3.22, "O": -2.04}}, "notes_on_the_results": {"remarks": ["One melt gave no relaxation. The relaxation stalled."]}, "run_times": ["r²SCAN+rVV10 relaxation, perturbation theory with a field and Allen–Feldman sums in our DFT code, 5 runs (100 atoms): 485 to 625 s each on 16 vCPUs (AMD EPYC)."]}